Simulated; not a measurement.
{"formula": "FeRh2Ir", "space_group": "Cmmm", "property": "electric field gradients and quadrupole couplings", "method": {"name": "r²SCAN", "program": "dft", "known_error": "These runs use the DFT code's usual PAW data, as the ground state did."}, "notes": ["The gradients are for atoms at rest. Vzz is the tensor's principal value of largest size. A coupling is the size of eQVzz/h, for the isotope's tabulated quadrupole moment Q (Stone, IAEA, INDC(NDS)-0833, 2021).", "Spin–orbit coupling is left out, which can move the gradients at and beside Ir. In our tests it moved some heavy elements' by next to nothing, and Bi's in Bi₂Se₃ by over half.", "The gradients are those of the magnetic state, whose order, uneven filling of the orbitals or slight distortion can give a site a gradient or an asymmetry that the structure's symmetry forbids. Where it makes a site's atoms differ, the largest is given. An NQR line leaves out the hyperfine field of that order, which would split it.", "The remaining notes are on the crystal's structure and ground state.", "r²SCAN puts the magnetic metals Cr, Fe and Co too low in energy beside many of their compounds, so one that has been made can seem unstable, most of all where that element is among its competing phases.", "r²SCAN can give a metal moments that are too large, or that the real one lacks, and can choose the wrong order."], "caution": "Some of these results are doubtful; see the notes after them.", "values": {"sites": {"Fe": {"Vzz_1e21_V_per_m2": -0.77, "asymmetry": 0.5}, "Rh": {"Vzz_1e21_V_per_m2": 2.1, "asymmetry": 0.03}, "Ir": {"Vzz_1e21_V_per_m2": -3.1, "asymmetry": 0.17, "Vzz_axis": "along b", "isotope": "191Ir", "quadrupole_coupling_size_MHz": 61.2, "highest_NQR_line_MHz": 30.8}}}, "structure": {"cell": {"a": 5.374, "b": 7.503, "c": 2.695}, "sites": [["Fe", "2a", 0, 0, 0], ["Rh", "4f", 0.25, 0.25, 0.5], ["Ir", "2b", 0.5, 0, 0]], "relaxed_in": "r²SCAN", "starting_structure": "a calculated one from the Alexandria database"}, "ground_state": {"method": "r²SCAN", "program": "dft", "energy_above_hull_meV_per_atom": 11, "magnetic_order": "antiferromagnetic"}, "notes_on_the_results": {"notes": ["By Löwdin's projections in the DFT code, Ir's d orbitals hold 7.90 electrons, and dxy + dx²−y² − (dxz + dyz)/2 − dz² is +0.01, with z along the axis of Vzz. These counts move charge from anions to cations, so they compare only between sites with like neighbours, and to about 0.03 electron. A positive imbalance makes Vzz more positive, but uneven p orbitals, which aren't counted, often outweigh it.", "The gradient at Ir is less sure than the known error says.", "At Fe and Rh, a coarser mesh of k-points may change the gradient by up to a quarter, or by 0.04 × 10²¹ V/m² where it is small."]}, "run_times": {"this_property": ["r²SCAN single point with electric field gradients (8 atoms, 3,520 k-points, spin-polarised): 70 s on 16 vCPUs (Intel Xeon).", "r²SCAN single point with electric field gradients on a coarser k-mesh as a check (8 atoms, 1,632 k-points, spin-polarised): 3.3 min on 4 vCPUs (Intel Xeon).", "r²SCAN single point (8 atoms, 2,304 k-points, spin-polarised): 34 s on 16 vCPUs (AMD EPYC).", "Together these used 41 vCPU-minutes."]}}